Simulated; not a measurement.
{"formula": "MgCuGa2", "space_group": "R3m", "property": "optical response and colour of a metal", "method": {"name": "r²SCAN", "program": "dft", "known_error": "In our tests on 21 metals, its reflectance near 633 nm missed the measured one by 4 percentage points in the median, but by 19 to 28 in copper, TiN and AuAl₂, and in an earlier test by 38 in VN."}, "notes": ["The spectrum is that of independent particles, without local fields or spin–orbit coupling. The free electrons' damping isn't calculated, but taken as 0.1 eV. The transitions between bands are smeared by 0.1 eV, and their lifetimes, which would smooth peaks and dips, are left out.", "A reflectance is a flat surface's at normal incidence, and the colour is that of its mirror reflection in daylight. They and ε are means over polarisations. The film is free-standing and has that mean ε, and the sunlight is AM1.5G. The sphere is far smaller than the wavelength, and a value for a range is a mean over photon energy. The dip is the lowest clear local minimum from 390 to 750 nm, and its place is only rough.", "r²SCAN puts the filled d bands of Cu too high, so any transitions from them begin too low, in a true metal by some tenths of an eV.", "The lowest plasmon is taken as the first energy at which ε₁ rises through zero with an ε₂ under 2, or under 5 if that zero is sharp. The strongest peak of energy loss can lie far higher. Over 8 eV ε₁ often grazes zero, so the plasmon can be many eV wide, and another zero could have counted. Its energy hasn't been tested against measurement."], "values": {"unscreened_plasma_energy_of_free_electrons_eV": 7.0, "least_unscreened_plasma_energy_over_polarisations_eV": 6.47, "polarisation_of_plasmon_and_onset": "across c", "lowest_plasmon_eV": 13.72, "interband_onset_eV": null, "reflectance_percent": {"450 nm": 63, "550 nm": 68, "633 nm": 67, "650 nm": 67}, "permittivity_at_633_nm": {"ε1": -11, "ε2": 28}, "dip_in_reflectance": {"wavelength_nm": 420, "reflectance_percent": 59}, "interband_ε2": {"0.5 eV": 41, "0.75 eV": 25, "1 eV": 23, "1.25 eV": 33, "1.5 eV": 27, "2 eV": 27, "3 eV": 15, "5 eV": 4.4}, "plasmonic_quality_−ε1/ε2_at_633_nm": 0.4, "colour_CIELAB": {"L*": 86, "a*": -1, "b*": 4, "C*": 4}, "sunlight_absorbed_by_an_opaque_piece_percent": 30, "daylight_through_a_10_nm_film_percent": 17, "width_of_hyperbolic_range_eV": 0.0, "absorption_of_a_small_sphere_in_water_um2_per_um3": {"400 to 700 nm": 13, "700 to 1350 nm": 4.2}, "mean_interband_ε2_from_800_to_2500_nm": 28}, "structure": {"cell": {"a": 4.132, "c": 13.784}, "sites": [["Mg", "3a", 0, 0, 0], ["Cu", "3a", 0, 0, 0.1912], ["Ga", "3a", 0, 0, 0.5629], ["Ga", "3a", 0, 0, 0.787]], "relaxed_in": "r²SCAN", "starting_structure": "a calculated one from the Alexandria database"}, "ground_state": {"method": "r²SCAN", "program": "dft", "energy_above_hull_meV_per_atom": 64, "magnetic_order": "none"}, "notes_on_the_results": {"notes": ["The free electrons' plasma energy is 7.00 eV (7.2 across c and 6.5 along c). The plasmon is given for light polarised across c, where the crystal conducts best. With the transitions between bands, the lowest plasmon lies at 13.72 eV, where that polarisation's ε₁ rises through zero and ε₂, with the free electrons' part, is 0.33.", "Up to 8 eV, the mean ε₂ of the transitions between bands has a local peak of 34 at 1.3 eV. For light polarised across c, the ε₂ of the transitions between bands is already over 1 at 0.3 eV, the lowest energy that is looked at, so no onset is given. A clear window, in which it stays under 1 just above the plasmon, is looked for only where the plasmon lies under 5 eV.", "At 633 nm, depending on the polarisation, it reflects 70% across c and 63% along c, a contrast of 6 points by the unrounded values.", "The absorption of a small sphere of it in water has no strong, clear peak between 0.5 and 5 eV, but rises to 88 μm² per μm³ by 5 eV. The sphere's plasmon needs ε₁ near −3.5 and a small ε₂.", "From 1.12 eV to 1.20 eV, ε₁ is negative for one polarisation and positive for another. But to count as hyperbolic it has to be larger in size than ε₂ in both, and no such range is 0.05 eV wide. Within that stretch it comes nearest at 1.16 eV, where ε is −19 + 30i across c and 1.2 + 38i along c.", "The remaining notes are on the crystal's structure and ground state.", "The crystal lies 64 meV per atom above another structure of this formula, one built by analogy with a form of MgCuAl₂, in space group Cmcm."]}, "run_times": {"this_property": ["r²SCAN single point with independent-particle optics (4 atoms, 1,024 k-points, 49 bands, k·p interpolation between the k-points): 60 s on 4 vCPUs (Intel Xeon)."]}}